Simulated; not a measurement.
{"formula": "Pa(HPO3)2", "space_group": "P-3m1", "property": "electric field gradients and quadrupole couplings", "method": {"name": "r²SCAN+rVV10", "program": "dft", "known_error": "In our tests on 74 crystals, none a known magnet or with a U, 83 quadrupole couplings lay typically 10% from the measured ones, but small ones can be far off, and in four salts with nearly degenerate d orbitals Fe's Mössbauer splittings were mostly 1.6 to 3 times too large."}, "notes": ["The gradients are for atoms at rest. Vzz is the tensor's principal value of largest size. A coupling is the size of eQVzz/h, for the isotope's tabulated quadrupole moment Q (Stone, IAEA, INDC(NDS)-0833, 2021).", "Spin–orbit coupling is left out, which can move the gradients at and beside Pa. In our tests it moved some heavy elements' by next to nothing, and Bi's in Bi₂Se₃ by over half.", "The gradients are those of the magnetic state, whose order, uneven filling of the orbitals or slight distortion can give a site a gradient or an asymmetry that the structure's symmetry forbids. Where it makes a site's atoms differ, the largest is given. An NQR line leaves out the hyperfine field of that order, which would split it.", "Our tests had no ²H. Where water or a CH₃, NH₃ or NH₄ group turns, a measured coupling is an average, and can be far smaller.", "The remaining notes are on the crystal's structure and ground state.", "Few compounds of Pa have been made, so a missing competing phase is likelier than usual.", "A partly filled 5f shell has several states in r²SCAN, and a calculation can end in one that is up to 0.1 eV per atom above the lowest, with another gap and another ranking of the magnetic orders.", "r²SCAN puts the filled 5f levels of protactinium too high and the empty ones too low, so the real gap may be much wider than r²SCAN's, as it was by 1.5 to 2 eV in our tests of three dioxides.", "With spin–orbit coupling a gap in r²SCAN+rVV10 is usually too narrow, so it needn't be nearer the real one than the gap without.", "r²SCAN+rVV10 can choose the wrong magnetic order, or give one to a crystal that really has none."], "caution": "The crystal's structure or ground state is in some doubt; see the notes after the results.", "values": {"sites": {"Pa": {"Vzz_1e21_V_per_m2": null}, "H": {"Vzz_1e21_V_per_m2": 1.72, "asymmetry": 0.0, "isotope": "2H", "quadrupole_coupling_size_MHz": 0.119, "highest_NQR_line_MHz": 0.089}, "P": {"Vzz_1e21_V_per_m2": -2.59, "asymmetry": 0.0}, "O": {"Vzz_1e21_V_per_m2": 8.32, "asymmetry": 0.08, "Vzz_axis": "towards a neighbouring P", "isotope": "17O", "quadrupole_coupling_size_MHz": 5.15, "highest_NQR_line_MHz": 1.54}}}, "structure": {"cell": {"a": 5.782, "c": 5.202}, "sites": [["Pa", "1a", 0, 0, 0], ["H", "2d", "1/3", "2/3", 0.4037], ["P", "2d", "1/3", "2/3", 0.6725], ["O", "6i", 0.1878, 0.8122, 0.7591]], "relaxed_in": "r²SCAN+rVV10", "starting_structure": "a calculated one, made by putting other elements into a structure from the Materials Project or the Crystallography Open Database and relaxing it with the learned potential PET-OMat"}, "ground_state": {"method": "r²SCAN+rVV10", "program": "dft", "energy_above_hull_meV_per_atom": 0, "magnetic_order": "ferromagnetic", "kind_of_order_is_decided_in_this_method": false}, "notes_on_the_results": {"notes": ["In 10²¹ V/m², Vzz comes out as +20.5 (asymmetry 0.00) at Pa. That isn't given as a value, since the f shell may be partly filled, and this calculation can't be relied on for which of its orbitals are filled.", "Among the atoms of O, Vzz lies along 3 different directions.", "By Löwdin's projections, O's p orbital along the axis of Vzz holds 1.53 electrons, and the two across it 1.76 each on average. These counts move charge from anions to cations, so they compare only between sites with like neighbours, and to about 0.03 electron. In our tests such counts followed large changes of a gradient, but not always those of about 10%.", "The remaining notes are on the crystal's structure and ground state.", "The ground state's moments on protactinium are the spins alone, without the orbital moments that spin–orbit coupling brings. The real moments on protactinium, and their order, may be quite different, or they may vanish.", "The magnetic order is undecided, since the lowest states are too close to rank with confidence.", "The gap depends on the order: in r²SCAN+rVV10 and on the same k-points, another state, with opposed spins and no net moment, has a gap that is 0.09 eV wider."]}, "run_times": {"this_property": ["r²SCAN+rVV10 single point with electric field gradients (11 atoms, 384 k-points, spin-polarised): 14 s on 16 vCPUs (Intel Xeon).", "r²SCAN+rVV10 single point (11 atoms, 384 k-points, spin-polarised): 26 s on 16 vCPUs (Intel Xeon).", "Together these used 11 vCPU-minutes."]}}